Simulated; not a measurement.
{"formula": "Dy2OS2", "space_group": "Pnma", "property": "point defect", "of": {"defect": "interstitial O"}, "method": {"name": "r²SCAN supercell at one k-point, searched from several starting structures in PBEsol, corrected for its size, and set against HSE06's band edges", "program": "VASP 6.6.1, with our DFT code for the band edges and the permittivity, and pydefect 0.10.1 for the correction"}, "notes": ["Charges from 0 to −2 were calculated, in a supercell of 80 atoms whose images lie 10.1 Å apart. There, at one mean-value k-point, away from Γ, VASP relaxed nine defect structures with PBEsol, and then, with r²SCAN, the best at each charge that the defect held. A relaxation stops, often at its first step in the second functional, once it is predicted to gain under 4 meV more in the first or 8 meV in the second, and that gain is counted. One that runs out of steps may have up to 50 meV left. The size correction (after Kumagai and Oba) uses a static permittivity of 15.3 to 18.1 by axis.", "Aligned by the mean electrostatic potential, HSE06's valence-band top lies 0.41 eV below r²SCAN's, and its conduction-band bottom 0.14 eV above r²SCAN's, whose gap is 2.58 eV with the supercell's settings. The 4f electrons of Dy are held in the core, so any band edge, level or trapping that they would bring is left out. Unless it is said below, a deep level stays put while those edges move, so its depth changes by that edge's shift.", "Only its likeliest places were calculated, so a lower one may have been missed. Only the nearest neighbours are listed, so longer bonds may be left out. HSE06 often makes so wide a gap too narrow, by a few tenths of an eV or, in the widest, by over 2 eV, so levels may lie further from one edge or both than is given, and one just inside the true gap may be missed. The edges' error also passes into the formation energies of charged states, and of those with a shallow or localised carrier.", "The remaining notes are on the crystal's structure and ground state.", "Dy is calculated as trivalent, with its 4f electrons held in the core, so their moment and levels are left out. Its PAW file is pslibrary's, regenerated with an added f projector that was set by agreement with VASP.", "The gap in r²SCAN is usually too narrow, but the 4f levels that are left out, above all Pr's and Tb's, can really lie inside a wide gap, and make the real one narrower still."], "caution": "Some of these results are doubtful; see the notes after them.", "values": {"host_band_gap_eV": 3.13, "stable_charges": [0, -2], "further_charges_may_be_stable": true, "transition_levels": [{"charges": "0/-2", "above_valence_band_eV": 2.1, "below_conduction_band_eV": 1.03}], "formation_energy_with_fermi_level_at_valence_band_top_eV": {"0": 1.34, "-2": 5.54}, "formation_energy_with_fermi_level_in_mid_gap_eV": 1.34, "growth_for_these_energies": {"favours_the_defect": "most", "chemical_potentials_from_elements_at_0_K_eV": {"O": -2.91}, "in_equilibrium_with": ["the phases into which the crystal would decompose, in its place", "solid Dy₂O₂S from the Materials Project", "solid Dy₂S₃ (structure by analogy)", "solid Dy₆S₁₁ (structure by analogy)"]}, "opposite_growth": {"chemical_potentials_from_elements_at_0_K_eV": {"O": -5.49}, "in_equilibrium_with": ["the phases into which the crystal would decompose, in its place", "solid Dy₂O₂S from the Materials Project", "solid Dy₂S₃ (structure by analogy)", "solid Dy₅S₇ from the Materials Project"], "adds_to_formation_energy_eV": 2.58}}, "structure": {"cell": {"a": 15.536, "b": 3.796, "c": 6.727}, "sites": [["Dy", "4c", 0.0408, 0.25, 0.2054], ["Dy", "4c", 0.1645, 0.25, 0.7557], ["O", "4c", 0.0307, 0.25, 0.8689], ["S", "4c", 0.3187, 0.25, 0.5454], ["S", "4c", 0.4004, 0.25, 0.0133]], "relaxed_in": "r²SCAN", "starting_structure": "a measured one from the Crystallography Open Database"}, "ground_state": {"method": "r²SCAN", "program": "our DFT code", "energy_above_hull_meV_per_atom": 12, "magnetic_order_without_4f_moments": "none"}, "notes_on_the_results": {"notes": ["The level (0/−2) takes more than one electron at once (negative U), and there the charge −1 lies 0.37 eV higher with its hole self-trapped (and its self-interaction taken out).", "At a charge of −2, it has 4 Dy at 2.33 to 2.55 Å and 1 S at 2.69 Å. At a charge of 0, it has 1 S at 1.78 Å, and one S atom has moved 0.8 Å away from it.", "These energies put the crystal 12 meV per atom above its competing phases of other formulas, which is within the functional's error, so it is taken as level with them, which narrows the chemical potentials' range or fixes them. From its element at 0 K, whatever else that would form, it costs 2.91 eV less.", "The following capture's numbers are only for information, and aren't settled, since one of its two states is never stable. At a charge of −1 the defect can capture an electron from the conduction-band bottom, which frees 1.40 eV. The atoms then move, by 6.1 amu^½ Å in mass-weighted distance, and give 1.12 eV to phonons, so the emission peaks at 0.28 eV. Of that relaxation, 0.20 eV is the correction for the cell's size, mostly for the ions' polarisation beyond it. The motion and its forces are only those within the cell. By the forces that set off that motion, the phonons' mean energy is 37 meV, and so the Huang–Rhys factor is 31. That makes the band 0.48 eV wide at half its height in the cold, and 0.61 eV at 300 K. The two states' parabolas cross 0.02 eV up, which is the classical barrier to capture without light. Any error in HSE06's gap passes into these energies. This capture is at the level (−1/−2), 1.73 eV above the valence-band top and 1.40 eV below the conduction-band bottom. That isn't among the levels above, since the state at a charge of −1 misses being stable by 0.37 eV where it comes nearest. In that state the hole traps itself. 37% of its orbital is on one O, with 32% on one S nearby. The O's 4 bonds to Dy, of 2.33 to 2.55 Å, change by between −0.12 and +0.69 Å. The O moves 0.46 Å relative to those neighbours.", "No run was made at a positive charge, since the search stops where PBEsol shows no level of the defect's own for more holes, so such a state isn't ruled out.", "With the Fermi level at the valence-band top, the formation energy is 3.82 eV at a charge of −1. By these runs that charge is never stable.", "O₂ is taken as no richer than at 1000 K and 1 bar, and all else is at 0 K. With the Fermi level less than 0.36 eV below the conduction-band bottom its energy is below zero, so it would form until it had pushed the Fermi level back.", "Another form of this crystal is 3 meV per atom lower, so this one may be unstable to a distortion that this supercell can't hold."], "on_the_method": {"known_error": "This sort of defect wasn't checked systematically, but donors' levels deeper than 0.1 eV were 0.4 eV from measured ones on average, and anion vacancies' 0.6 eV; formation energies were 0.5 eV off for Schottky and Frenkel pairs, nearly all in halides, and a like calculation of neutral oxygen vacancies was 0.8 eV off."}}, "run_times": {"this_property": ["Our DFT code, r²SCAN single point (20 atoms, 24 k-points): 19 s on 4 vCPUs (Intel Xeon).", "Our DFT code, HSE06 single point (20 atoms, 24 k-points): 2.0 min on 16 vCPUs (AMD EPYC).", "Our DFT code, r²SCAN single point with band energies (20 atoms, 64 k-points, bands at 4 k-points): 28 s on 4 vCPUs (Intel Xeon).", "Our DFT code, r²SCAN DFPT Γ-point phonons, permittivity and Born charges with their ground state (20 atoms, 40 k-points, 384-point k-mesh for the field's response in a reduced basis): 12 min on 16 vCPUs (AMD EPYC).", "pydefect, finite-size charge corrections, 13 runs: 1 to 4 s each on 4 vCPUs, summing to 29 s.", "Its runs, timed or not, include those on the perfect crystal, and any on an element, but not those behind its hull of competing phases."]}}